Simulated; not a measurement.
{"formula": "BaFeGa3", "space_group": "Pm-3m", "property": "plasma frequency and Fermi velocity", "method": {"name": "r²SCAN", "program": "The DFT code and BoltzTraP2 26.3.1", "known_error": "In our tests on 28 metals, its plasma frequencies missed the measured ones by 13% in the median and were mostly too high, most of all in the magnets Fe and FeSn, at 1.7 and 2.6 times the measured."}, "notes": ["BoltzTraP2 interpolated the bands from 1540 irreducible k-points. The sums over the Fermi surface are at 300 K, without spin–orbit coupling. The plasma frequency is Drude's, unscreened. All electrons are taken to have one mean free path λ, which isn't calculated. Correlations that make electrons heavier are left out.", "These are the figures of the magnetic order that is given, and can change much with that order.", "The remaining notes are on the crystal's structure and ground state.", "r²SCAN puts the magnetic metals Cr, Fe and Co too low in energy beside many of their compounds, so one that has been made can seem unstable, most of all where that element is among its competing phases.", "r²SCAN can give a metal moments that are too large, or that the real one lacks, and can choose the wrong order."], "structure": {"cell": {"a": 4.736}, "sites": [["Ba", "1a", 0, 0, 0], ["Fe", "1b", 0.5, 0.5, 0.5], ["Ga", "3c", 0, 0.5, 0.5]], "relaxed_in": "r²SCAN", "starting_structure": "a calculated one from the Alexandria database"}, "values": {"plasma_frequency_eV": 2.04, "rms_fermi_velocity_1e5_m_per_s": 3.21, "resistivity_times_mean_free_path_1e-16_ohm_m2": 40.2}, "ground_state": {"method": "r²SCAN", "program": "dft", "energy_above_hull_meV_per_atom": 126, "magnetic_order": "antiferromagnetic"}, "notes_on_the_results": {"notes": ["On their own k-mesh, these sums have 0.33 states per eV and atom at the Fermi level."]}, "run_times": {"this_property": ["r²SCAN single point with band energies (10 atoms, 432 k-points, bands at 20 k-points, spin-polarised): 21 s on 4 vCPUs (AMD EPYC).", "r²SCAN single point with band energies, 11 runs (10 atoms, 432 k-points, spin-polarised): from 9 s (bands at 45 k-points) to 51 s (bands at 770 k-points) on 16 vCPUs (AMD EPYC), summing to 6.2 min.", "BoltzTraP2, band interpolation and Boltzmann transport, 6 runs (10 atoms, 4 bands): from 2 s (20 irreducible k-points) to 35 s (1,540 irreducible k-points) on 4 vCPUs (AMD EPYC), summing to 55 s.", "Together these used 1.7 vCPU-hours."]}}